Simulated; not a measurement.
{"fragment": "SiHOC(CH3)(CHC(CH3)(O))", "formula": "SiC5H8O2", "face": "CoSi₂(111)", "about": "Part of a network of reactions for the thermal atomic layer deposition of CoSi2 on itself. The slab was cut from the crystal at rev-vdW-DF2's lattice (a = 5.349 Å), and is 10.7 Å thick, with its lowest 50% of atoms held and Si outermost. In rev-vdW-DF2 it had the lowest surface energy of 18 endings of 9 low-index faces that aren't polar, each in its smallest cell, at chemical potentials midway between those of the film's equilibria with its two neighbouring solids. In rev-vdW-DF2's tests of this slab with Cl, CO and an adatom, a finer k-mesh than the energies' moved an energy of adsorption by up to 0.02 eV (1.6%), a wider cell (where the site was the same) by 0.01 eV (1.2%), and more held layers by 0.09 eV (7.5%), where the percentages are of those energies' mean size.", "method": "Plane-wave PAW DFT. rev-vdW-DF2 made the structures and vibrations, from starts that learned potentials proposed, and r²SCAN+rVV10, optB88-vdW and RPBE are single points on those structures. optB88-vdW is close kin to rev-vdW-DF2, so their agreement shows little, and RPBE has no dispersion, so it binds large fragments too weakly. A star marks what is adsorbed. Each fragment is alone in its cell on a clean face, where a film that grows is crowded and rough. Energies are electronic, with no zero-point energy unless they say so. The slab is Co36Si72, with its lowest 54 atoms held, in a cell of 1.12 nm² by 27.5 Å, with a dipole correction. Its k-mesh is 2×2 shifted for structures and 3×3 shifted for energies, which are extrapolated from a Gaussian smearing of 0.2 eV. Each energy had a search for lower electronic states. rev-vdW-DF2's also tested for a magnet, and the other methods have spin only where it found one. Free molecules and solids were relaxed in rev-vdW-DF2 too, in cells and meshes of their own, and each method has one cutoff for them and the slab. Atoms count as bonded within 1.22 times the sum of their covalent radii plus 0.1 Å, and hollows of different stacking aren't told apart. Wavenumbers are with the slab held still, so by the reduced mass the stretch of a bond to one of its atoms is too low, by up to about half where that atom is much the lighter.", "search": "The learned potential PET-MAD relaxed 112 starts, which were made by docking it at random sites. It then tried 96 changes to the lowest. Another learned potential relaxed 144 more starts. DFT relaxed 5 of the proposed structures.", "known_errors": ["Against 9 binding energies of H, O and small molecules on Ru, Rh and Ir, derived from measurements, the mean absolute error was 0.33 eV (29% of the mean size) in rev-vdW-DF2, 0.49 (43%) in r²SCAN+rVV10, 0.33 (29%) in optB88-vdW and 0.29 (25%) in RPBE. In rev-vdW-DF2, all of them were too strong. RPBE's error is mostly that of NH₃ and two alkanes, which it binds too weakly or not at all. In rev-vdW-DF2, 7 differences between them of over 0.2 eV (0.61 on average) were 25% off, and 100% had the right sign. So rev-vdW-DF2 missed our pass mark (0.2 eV and 25%, with differences under 50% off and 85% right in sign). Trends between faces are barely tested. No measured case had a halogen, a precursor or a large ligand, or was on Mo or a compound.", "A random 75 early fragments were searched again, about three times as hard and from another seed. In rev-vdW-DF2 that found a state over 0.1 eV lower (3% of a mean formation energy) in 6 of them, by at most 0.8 eV. The larger ones among them had had about 50 to 65 starts on PET-MAD, where later ones have 112."], "first_starts_that_became_something_else_on_PET-MAD": {"cyclo[C(CH3)CHC(CH3)OSiHO]*": 15, "CH3CCHC(CH3)O* + SiHO*": 5, "cyclo[C(CH3)(O)CHC(CH3)OSiH]*": 2, "SiHCH(C(CH3)(O))2*": 1, "others": 5}, "formation_energy_eV": {"reaction": "5 CH4(g) + 2 H2O(g) + SiH4(g) → SiHOC(CH3)(CHC(CH3)(O))* + 10 H2(g)", "rev-vdW-DF2": 3.22, "r²SCAN+rVV10": 3.48, "optB88-vdW": 3.22, "RPBE": 5.88, "range": "2.66 eV, 67% of their mean size (0.26 eV without RPBE)", "signs": "agree"}, "in_rev-vdW-DF2": {"bonded": "O to 1 Si; C to 1 Co; C to 1 Si; Si to 1 Co and 2 Si", "bonds_to_the_slab_Å": {"O6–Si(s)": [1.73], "C7–Co(s)": [2.26], "C9–Si(s)": [1.94], "Si15–Co(s)": [2.21], "Si15–Si(s)": [2.5, 2.68]}, "own_bonds_Å": {"C1–C5": 1.5, "C5–O6": 1.38, "C5–C7": 1.4, "C7–C9": 1.52, "C9–C10": 1.51, "C9–O14": 1.45, "O14–Si15": 1.66, "Si15–H16": 1.49}, "bader_charge_e": -1.14, "bader_charges_e": {"C1": 0.02, "C5": 0.46, "O6": -1.31, "C7": -0.13, "C9": -0.1, "C10": 0.04, "O14": -1.3, "Si15": 1.63}, "work_function_eV": {"clean": 5.15, "with_it": 4.62}, "d_band_centre_of_the_bonded_atoms_when_clean_eV": -1.26, "largest_move_of_a_slab_atom_Å": 0.31, "poses_and_their_eV_above_it_on_the_structures_mesh": [["O to 1 Si; C to 1 Co; C to 1 Si; Si to 1 Co and 2 Si", 0.0], ["O to 1 Co and 1 Si; C to 1 Si; Si to 1 Co and 2 Si", 0.06], ["O to 1 Si; C to 1 Si; Si to 1 Co and 2 Si", 0.06], ["O to 1 Si; C to 1 Co; C to 1 Si; Si to 1 Co and 2 Si", 0.21], ["O to 1 Si; C to 1 Co and 1 Si; C to 1 Si; Si to 1 Co and 1 Si", 0.26]], "structure_Å": "C1 0.00 0.00 2.54; H2 -1.10 0.00 2.60; H3 0.34 -0.92 2.03; H4 0.42 -0.02 3.56; C5 0.56 1.22 1.88; O6 1.94 1.19 1.78; C7 -0.21 2.39 1.78; H8 -1.26 2.24 2.03; C9 0.18 3.85 1.91; C10 1.41 4.13 2.75; H11 1.63 5.20 2.75; H12 1.24 3.79 3.78; H13 2.28 3.59 2.35; O14 -0.94 4.55 2.52; Si15 -2.08 5.29 1.55; H16 -2.97 6.00 2.51; Si(s) 2.17 0.82 0.10; Co(s) 0.09 1.84 -0.39; Si(s) 0.24 4.19 0.01; Co(s) -1.70 5.23 -0.63; Si(s) -3.65 4.05 0.05; Si(s) -1.70 7.44 0.01"}, "run_times": ["a search for a fragment's poses with the learned potential PET-MAD (124 atoms): 1,597 s on 16 vCPUs (AMD EPYC).", "relaxations with a learned potential, and not DFT (124 atoms): 32 s on one shared H100.", "rev-vdW-DF2 relaxation of a slab, 6 runs (108 to 124 atoms): 32 to 179 s each on 16 vCPUs (AMD EPYC).", "rev-vdW-DF2 single point on a slab, with a search for lower electronic states, 4 runs (108 to 124 atoms): 19 to 455 s each on 16 vCPUs (AMD EPYC).", "r²SCAN+rVV10 single point on a slab, with a search for lower electronic states, 2 runs (108 to 124 atoms): 115 to 351 s each on 16 vCPUs (AMD EPYC).", "optB88-vdW single point on a slab, with a search for lower electronic states, 2 runs (108 to 124 atoms): 45 to 87 s each on 16 vCPUs (AMD EPYC).", "RPBE single point on a slab, with a search for lower electronic states, 2 runs (108 to 124 atoms): 34 to 66 s each on 16 vCPUs (AMD EPYC).", "rev-vdW-DF2 force constants of an adsorbate by finite differences in the DFT code, 3 runs (124 atoms): 577 to 896 s each on 16 vCPUs (AMD EPYC)."]}